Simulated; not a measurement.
{"formula": "KHoP4O12", "space_group": "C2/c", "property": "lattice thermal conductivity", "of": {"temperature_K": 300}, "method": {"name": "the phonons' Boltzmann equation with three-phonon, four-phonon and isotope scattering, and wave-like tunnelling between branches, on forces from r²SCAN", "program": "Our DFT code, phono3py 4.13 and FourPhonon 1.3, with our own scripts for the force constants", "known_error": "In our test of r²SCAN near 300 K on 44 crystals that are bonded in three dimensions, it lay typically 13% above single crystals' measured values and 50% above polycrystals', and one in ten was off by a factor of 2."}, "notes": ["The crystal is taken as perfectly ordered, and any mixing of its elements on one kind of site, as in a solid solution, would usually lower the conductivity, and greatly if their masses differ widely.", "The conductivity is a mean over directions, for the perfect lattice as it is at 0 K, whether or not that survives to this temperature.", "The force constants were fitted to the forces in 70 randomly displaced supercells, with Born charges found by perturbation theory in our DFT code with r²SCAN.", "The strongest bonds set the cubic forces' share, which says little of a loosely held atom.", "The carriers' medians are weighted by the heat that each mode carries, and that of the free path needn't be the product of the other two. These medians follow whichever modes still carry the heat, so more scattering can raise them.", "Branches are counted from the lowest at each wavevector.", "The phonons' mesh has 150 wavevectors, and a listed mode's share of the heat is that of all its equivalent wavevectors together. The modes nearest Γ also stand for the longer waves that the mesh misses, so their shares, and those of the lowest frequencies, depend on the mesh. The four-phonon rates are sampled at random, so the lifetime and share of a mode that is scattered mostly that way can be far off.", "Tunnelling between branches is in the conductivity, and is left out of the shares of the heat and of the medians.", "The 4f levels of Ho, which scatter phonons and hold heat in a real crystal, are left out.", "Wavevectors q are in the reciprocal axes of the conventional cell.", "Our tests of these vibrations against measurement had no crystal with a partly filled 4f shell in the core.", "The remaining notes are on the crystal's structure and ground state.", "Ho is calculated as trivalent, with its 4f electrons held in the core, so their moment and levels are left out. Its PAW file is pslibrary's, regenerated with an added f projector that was set by agreement with VASP.", "The gap in r²SCAN is usually too narrow, but the 4f levels that are left out, above all Pr's and Tb's, can really lie inside a wide gap, and make the real one narrower still."], "caution": "Some of these results are doubtful; see the notes after them.", "structure": {"cell": {"a": 7.796, "b": 12.299, "c": 10.398, "beta": 111.1}, "sites": [["K", "4e", 0, 0.1837, 0.25], ["Ho", "4e", 0, 0.8809, 0.25], ["P", "8f", 0.0427, 0.3282, 0.9972], ["P", "8f", 0.2198, 0.4766, 0.4395], ["O", "8f", 0.0561, 0.2414, 0.6018], ["O", "8f", 0.0676, 0.429, 0.91], ["O", "8f", 0.0995, 0.3702, 0.4334], ["O", "8f", 0.1444, 0.01, 0.4176], ["O", "8f", 0.2135, 0.3003, 0.1149], ["O", "8f", 0.2195, 0.0289, 0.6796]], "relaxed_in": "r²SCAN", "starting_structure": "a calculated one from the Materials Project"}, "values": {"conductivity_W_per_m_K": 1.3, "conductivity_by_axis_W_per_m_K": {"a": 1.5, "b": 1.2, "c": 1.3}, "isotopically_pure_conductivity_W_per_m_K": 1.4, "conductivity_in_100_nm_grains_W_per_m_K": 1.2, "conductivity_by_axis_within_one_100_nm_grain_W_per_m_K": {"a": 1.4, "b": 1.1, "c": 1.2}, "frequency_below_which_heat_is_carried_in_100_nm_grains_cm-1": {"50%": 63, "90%": 463}, "percent_of_heat_by_the_lowest_three_branches_in_100_nm_grains": 25, "lattice_thermal_diffusivity_mm2_per_s": 0.65, "isochoric_heat_capacity_MJ_per_m3_K": 2.07, "heat_carriers": {"median_free_path_nm": 6.4, "median_speed_km_per_s": 2.3, "median_lifetime_ps": 2.8, "percent_of_heat_capacity_that_carries_half_the_heat": 1.2}, "frequency_below_which_heat_is_carried_cm-1": {"50%": 59, "90%": 449}, "percent_of_heat_by_frequency_cm-1": {"0 to 100": 71, "100 to 200": 10, "200 to 300": 3, "300 to 400": 5, "400 to 500": 5, "500 to 600": 3, "over 600": 3}, "percent_of_heat_by_branch": {"1": 4, "2": 11, "3": 12, "4": 19, "5": 16, "6": 4, "7 to 108": 33}, "modes_that_carry_the_most_heat": [{"branch": 4, "at": "q = (0, 0, 1/5)", "equivalent_wavevectors": 2, "frequency_cm-1": 37, "speed_km_per_s": 5.0, "lifetime_ps": 15, "percent_of_heat": 7.0}, {"branch": 4, "at": "q = (0, 1/3, 0)", "equivalent_wavevectors": 2, "frequency_cm-1": 37, "speed_km_per_s": 4.0, "lifetime_ps": 9.6, "percent_of_heat": 4.1}, {"branch": 2, "at": "q = (1/5, 0, 0)", "equivalent_wavevectors": 2, "frequency_cm-1": 30, "speed_km_per_s": 3.2, "lifetime_ps": 15, "percent_of_heat": 3.6}, {"branch": 5, "at": "q = (1/5, 1/3, 0)", "equivalent_wavevectors": 4, "frequency_cm-1": 60, "speed_km_per_s": 4.2, "lifetime_ps": 3.9, "percent_of_heat": 2.8}, {"branch": 5, "at": "q = (1/5, 0, −1/5)", "equivalent_wavevectors": 2, "frequency_cm-1": 46, "speed_km_per_s": 4.5, "lifetime_ps": 5.3, "percent_of_heat": 2.6}, {"branch": 5, "at": "q = (0, 1/3, 1/5)", "equivalent_wavevectors": 4, "frequency_cm-1": 58, "speed_km_per_s": 4.2, "lifetime_ps": 3.4, "percent_of_heat": 2.5}, {"branch": 5, "at": "q = (1/5, 1/3, −1/5)", "equivalent_wavevectors": 4, "frequency_cm-1": 57, "speed_km_per_s": 4.2, "lifetime_ps": 3.2, "percent_of_heat": 2.4}, {"branch": 2, "at": "q = (1/5, 0, −1/5)", "equivalent_wavevectors": 2, "frequency_cm-1": 27, "speed_km_per_s": 2.7, "lifetime_ps": 13, "percent_of_heat": 2.2}], "heat_capacity_weighted_anharmonic_linewidth_percent_of_frequency": 4.0, "cubic_forces_at_classical_thermal_displacements_percent_of_harmonic": 13, "four_phonon_percent_of_heat_carrying_phonons_scattering": 16, "tunnelling_percent_of_conductivity": 31}, "ground_state": {"method": "r²SCAN", "program": "our DFT code", "energy_above_hull_meV_per_atom": 0, "magnetic_order_without_4f_moments": "none"}, "notes_on_the_results": {"notes": ["The conductivity would be 16% higher without four-phonon scattering, and unchanged in the relaxation-time approximation.", "Our own correction for the longest sound waves, which phono3py's mesh samples poorly, gives 10% of the conductivity.", "The grains' walls are taken to scatter every phonon. The conductivity in grains includes 0.42 W/(m K) of tunnelling, which was calculated again with the walls' scattering added to the modes' widths. The values by axis within one grain include tunnelling.", "Tunnelling isn't calculated again for the mean values without four-phonon scattering and with one isotope of each element, but is held at 0.42 W/(m K).", "By the fitted force constants, the lowest optical mode at Γ is 23 cm⁻¹, with 71% of its kinetic energy on K and 18% on O; and the lowest mode of the waves that double the cell, at q = (0, 0, 1/2), is 27 cm⁻¹, with 68% of its kinetic energy on K and 17% on O. Under 40 cm⁻¹ the fit can be off by tens of cm⁻¹, and can hide a weak instability. A mode can be low because its atoms are heavy, so these shares needn't show which atom is held most loosely.", "In its harmonic spectrum, by frozen waves, a mode at Γ or on the zone's boundary is too soft, beside the calculation's noise, to be sure of its frequency or that it's real."]}, "run_times": {"this_property": ["Drawing of randomly displaced supercells: 4 s on 4 vCPUs (AMD EPYC).", "Our DFT code, r²SCAN single point, 74 runs: from 6 s (108 atoms, 2 k-points) to 69 s (180 atoms, 6 k-points) on 16 vCPUs, summing to 29 min.", "Our DFT code, r²SCAN DFPT permittivity and Born charges with their ground state (36 atoms, 24 k-points): 1.7 min on 16 vCPUs (AMD EPYC).", "phono3py and FourPhonon, phonon Boltzmann transport with three-phonon scattering and randomly sampled four-phonon processes, after a fit of force constants to given forces (36 atoms, 150 three-phonon q-points): 12 min on 16 vCPUs (Intel Xeon).", "Together these used 11 vCPU-hours."]}}